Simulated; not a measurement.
{"formula": "SiH4Te", "space_group": "Amm2", "property": "spin–orbit splittings at the band edges", "method": {"name": "r²SCAN with spin–orbit coupling", "program": "dft", "known_error": "In our tests on 11 semiconductors with no atom heavier than tellurium, r²SCAN's split-off energies were typically 5% under the measured ones (in Carrier and Wei, arXiv:cond-mat/0403409), while its gaps are usually too narrow, and its spin splittings have had only one test against measurement (Sakano et al., arXiv:1205.3005)."}, "notes": ["The bands, and so the gap, were made self-consistent with spin–orbit coupling, with no atom moved.", "Coordinates of k are in the reciprocal axes of the conventional cell.", "The remaining notes are on the crystal's structure and ground state.", "The gap in r²SCAN+rVV10 is typically 20 to 30% too narrow, by our tests."], "values": {"r²SCAN_gap_without_the_coupling_eV": 2.7, "r²SCAN_gap_with_the_coupling_eV": 2.67, "valence_top_at": "zone-boundary point k = (0, 0, 1)", "conduction_bottom_at": "zone-boundary point k = (0.5, 0, 0)", "valence_spin_splitting_meV": 0, "valence_spin_splitting_coefficient_α_eV_Å": 0.09, "conduction_spin_splitting_meV": 0, "conduction_spin_splitting_coefficient_α_eV_Å": "under 0.05"}, "structure": {"cell": {"a": 3.817, "b": 7.362, "c": 7.828}, "sites": [["Si", "2a", 0, 0, 0], ["H", "4d", 0, 0.1655, 0.1079], ["H", "4e", 0.5, 0.0508, 0.337], ["Te", "2b", 0.5, 0, 0.7922]], "relaxed_in": "r²SCAN+rVV10", "starting_structure": "a calculated one from the Alexandria database"}, "ground_state": {"method": "r²SCAN+rVV10", "program": "dft", "energy_above_hull_meV_per_atom": 31, "magnetic_order": "none"}, "notes_on_the_results": {"notes": ["Without the coupling, neither edge is a threefold level that lies clear of the other bands, so no split-off energy is given.", "Spins at the valence edge: the band's two branches lie within 1 meV of each other. Near the zone-boundary point k = (0, 0, 1) they part by 2αk, with a linear coefficient α of 0.09 eV Å across [0 0 1] and next to nothing along it. The spins circle round the point at right angles to k, in Rashba's pattern. Their component along any one axis makes up at most 55% of their squared length, with each direction of k weighted by its splitting squared. Rashba's pattern makes up 100% of the spins' squared length, with the same weights.", "Spins at the conduction edge: the band's two branches lie within 1 meV of each other. Near the zone-boundary point k = (0.5, 0, 0) they have no splitting that is linear in k, or one with a coefficient under 0.05 eV Å. The fit gives about 0.015, which is too small to be resolved here.", "The remaining notes are on the crystal's structure and ground state.", "The crystal's relaxation began in space group Cm with 6 atoms in the primitive cell, and ended within 0.03 Å of the higher symmetry of space group Amm2."]}, "run_times": {"this_property": ["r²SCAN single point, 2 runs (6 atoms): 8 s (72 k-points) and 9 s (350 k-points) on 4 vCPUs (Intel Xeon).", "r²SCAN single point with band energies, 2 runs (6 atoms, 72 k-points): 6 s (bands at 10 k-points) and 9 s (bands at 152 k-points) on 4 vCPUs (Intel Xeon).", "r²SCAN+SOC single point with band energies (6 atoms, 72 k-points, with a search for the band edges over many further k-points): 11 s on 16 vCPUs (Intel Xeon).", "Together these used 5.1 vCPU-minutes."]}}